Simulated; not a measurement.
{"formula": "PbMnCl6", "space_group": "C2/c", "property": "relaxed structure and formation energy", "method": {"name": "r²SCAN+U+rVV10 (U = 1.7 eV on Mn)", "program": "dft", "known_error": "On oxides and halides with a U in our tests, it missed measured formation enthalpies by 0.03 eV per atom and volumes by 2% on average. Its competing phases and elements may have used any of our builds. Put on one zero, their energies agreed within 0.13 meV per atom in nine of ten, but about one magnetic run in fifty ended in another state."}, "notes": ["The values with spin–orbit coupling rest on a further run, with no atom moved and the spins started along c. All the others leave it out. In our tests on four compounds of Pb, formation energies lay 0.12 eV per atom below measured enthalpies on average without the coupling, and 0.03 below with it.", "The hull is built from a list of measured and predicted phases of these elements, in the same method. Most of those were relaxed by a learned potential and then loosely by DFT, which in a few left the potential's cell as it was.", "The energies of the metals with a U, and of O₂, F₂ and Cl₂, each have a shift that is fitted to measured formation enthalpies.", "A label such as Cl1 counts that element's sites, in the structure's order.", "The formation energy is relative to fcc Pb, Mn's fitted energy and Cl₂'s fitted energy.", "Our list of phases has no other structure of this formula, so none was compared.", "In our tests on five chlorides and bromides, the gap in r²SCAN with a U was up to 1.5 eV too narrow.", "r²SCAN+U+rVV10 can choose the wrong magnetic order, or give one to a crystal that really has none."], "values": {"formation_energy_eV_per_atom": -1.133, "energy_above_hull_meV_per_atom": 15, "band_gap_eV": 1.13, "gap_is_direct": false, "least_direct_gap_eV": 1.25, "density_g_per_cm3": 4.04, "volume_Å3_per_atom": 24.41, "magnetic_order": "ferromagnetic", "kind_of_order_is_decided_in_this_method": true, "net_moment_μB_per_formula_unit": 3.0, "formation_energy_with_spin_orbit_eV_per_atom": -1.092, "band_gap_with_spin_orbit_eV": 1.13, "dimensions_of_bonding": 3, "is_polar": false, "nearest_neighbours_Å": {"Mn–Cl": 2.28, "Pb–Cl": 2.87}, "neighbours": {"Pb": "10 Cl at 2.87 to 3.32 Å", "Mn": "6 Cl (2 at 2.28 and 4 at 2.29 Å) [MnCl₆ octahedron]", "Cl1": "1 Mn at 2.28 Å and 1 Pb at 2.87 Å (Mn–Cl–Pb 92°)", "Cl2": "1 Mn at 2.29 Å and 2 Pb at 3.07 and 3.11 Å", "Cl3": "1 Mn at 2.29 Å and 2 Pb at 3.18 and 3.32 Å"}, "shortest_distances_of_other_pairs_Å": {"Pb–Mn": 3.74}, "lowest_mixture_of_other_formulas": [{"formula": "MnCl3", "space_group": "P-1", "share_of_atoms": 0.5, "formation_energy_eV_per_atom": -1.253, "structure_is_by_analogy": true}, {"formula": "PbCl2", "space_group": "Pnma", "share_of_atoms": 0.375, "formation_energy_eV_per_atom": -1.389, "structure_is_from": "the Materials Project"}, {"formula": "Cl2", "share_of_atoms": 0.125}], "energy_above_that_mixture_meV_per_atom": 15}, "structure": {"cell": {"a": 9.277, "b": 8.373, "c": 10.065, "beta": 92.57}, "sites": [["Pb", "4e", 0, 0.5499, 0.25], ["Mn", "4c", 0.25, 0.25, 0], ["Cl", "8f", 0.0201, 0.1837, 0.9296], ["Cl", "8f", 0.188, 0.5141, 0.0031], ["Cl", "8f", 0.1933, 0.2196, 0.2175]], "relaxed_in": "r²SCAN+U+rVV10 (U = 1.7 eV on Mn)", "before_relaxation": {"source": "a guess, made by putting other elements into another crystal's structure, and relaxing or resizing it with learned potentials", "space_group": "C2/c", "cell": {"a": 9.34, "b": 9.08, "c": 9.958, "beta": 93.94}, "sites": [["Pb", "4e", 0, 0.5726, 0.25], ["Mn", "4c", 0.25, 0.25, 0], ["Cl", "8f", 0.0162, 0.1956, 0.9417], ["Cl", "8f", 0.1941, 0.4941, 0.0057], ["Cl", "8f", 0.2093, 0.2257, 0.2207]]}}, "notes_on_the_results": {"notes": ["DFT reaches this structure both by itself and after a learned potential has taken the relaxation's first steps. No distortion of lower symmetry was looked for, except any that an order of spins or orbitals brings, so the crystal may be unstable against one.", "Through its 10 Cl, Pb shares faces with 2 Mn, edges with 2 Pb and 2 Mn, and corners with 4 Pb. Through its 6 Cl, Mn shares faces with 2 Pb, and edges with 2 Pb.", "Occupations of the d shells' natural orbitals, out of 1 for each spin, with U = 1.7 eV on Mn: Mn, majority 1.00 × 3, 0.64 × 2 and minority 0.32 × 2, 0.10 × 2, 0.09.", "The band gap is indirect, from a point near k = (0.28, 0, −0.36) to the zone-boundary point k = (1, 0, 0). Both edges of the gap belong to the majority spin. The least direct gap within one spin lies at a point near k = (0.08, 0, −0.08). Here k is in the reciprocal axes of the conventional cell."]}, "run_times": {"relaxation_and_ground_state": ["The learned potential PET-OMat, first guess at the structure, which DFT may not use (16 atoms): 13 s on 4 vCPUs (AMD EPYC).", "r²SCAN+U+rVV10 single point, 17 runs (spin-polarised): from 6 s (16 atoms, 48 k-points, light settings) to 18 s (32 atoms, 25 k-points, light settings) on 16 vCPUs, summing to 3.2 min.", "r²SCAN+U+rVV10 single point, 3 runs (16 atoms, spin-polarised): from 10 s (16 k-points, light settings) to 21 s (24 k-points) on 4 vCPUs (AMD EPYC), summing to 43 s.", "r²SCAN+U+rVV10 relaxation, 9 runs (spin-polarised): from 7 s (16 atoms, 30 k-points, 2 steps) to 44 s (32 atoms, 15 k-points, 8 steps) on 16 vCPUs, summing to 3.4 min.", "r²SCAN+U+rVV10 single point with band energies, 4 runs (16 atoms, spin-polarised): from 11 s (16 k-points, bands at 18 k-points) to 35 s (100 k-points, bands at 80 k-points) on 16 vCPUs (AMD EPYC), summing to 84 s.", "r²SCAN+U+rVV10+SOC single point with band energies (16 atoms, 16 k-points, bands at 18 k-points): 21 s on 16 vCPUs (AMD EPYC).", "Together these used 2.3 vCPU-hours."]}}